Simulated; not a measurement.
{"formula": "Ge0.75Zn0.25Se", "space_group": "Pnma", "property": "random alloy", "of": {"alloy": "Ge1-xZnxSe", "x": 0.25}, "method": {"name": "r²SCAN+rVV10 on a special quasirandom cell of 96 atoms, at 0 K and without the entropy of mixing; the gap is HSE06's without spin–orbit coupling, self-consistent on one k-point, plus what a dense mesh adds in the end members, and with degenerate band edges averaged", "program": "The DFT code, and icet 4.0 for the arrangement", "known_error": "In our tests on 150 semiconductors to which it gave 1 to 4 eV, HSE06 missed the measured gap by 0.3 eV on average, and was up to about 1 eV too narrow in ionic ones."}, "notes": ["A point with no name holds a band edge of an end member, and in the alloy may lie on a valley's slope.", "The gap with spin–orbit coupling is HSE06's, less the 0.02 eV that the coupling takes from the end members' gaps in r²SCAN+rVV10, in proportion.", "The distances are means over each shared site's 3 nearest atoms.", "The formation energy is relative to diamond Ge, hcp Zn and trigonal Se.", "Coordinates of k are in the reciprocal axes of the conventional cell."], "structure": {"cell": {"a": 11.28, "b": 3.839, "c": 4.536}, "sites": [[{"Ge": 0.75, "Zn": 0.25}, "4c", 0.144, 0.25, 0.1533], ["Se", "4c", 0.3564, 0.25, 0.9999]], "relaxed_in": "r²SCAN+rVV10", "starting_structure": "one between the relaxed GeSe and ZnSe, both begun in the structure of GeSe, which is a measured one from the Crystallography Open Database"}, "values": {"band_gap_eV": 1.92, "band_gap_with_spin_orbit_eV": 1.9, "gap_type": "indirect", "valence_top_at": "near k = (0, 0, 0.32)", "conduction_bottom_at": "near k = (0, 0.38, 0)", "least_direct_gap_eV": 2.09, "gaps_to_the_conduction_edge_at_other_points_eV": {"Γ": 2.05, "near k = (0, 0.31, 0.23)": 2.13}, "bowing_at_this_x_eV": null, "end_members_gaps_in_this_structure_eV": {"GeSe": 1.36}, "mixing_energy_meV_per_atom": 57.4, "interaction_parameter_eV_per_shared_site": 0.613, "formation_energy_eV_per_atom": -0.273, "density_g_per_cm3": 5.07, "volume_Å3_per_atom": 24.55, "volume_above_vegards_law_percent": 2.1, "mean_nearest_neighbour_distances_Å": {"Ge–Se": 2.57, "Zn–Se": 2.38}}, "ground_state": {"method": "r²SCAN+rVV10", "program": "dft", "energy_above_hull_meV_per_atom": 116}, "notes_on_the_results": {"notes": ["The bowing has no value, since the end members' structures differ too much. Taken as they stand, the gaps would give 0.99 eV.", "That figure is of the gap from near k = (0, 0, 0.32) to near k = (0, 0.38, 0), which is 1.50 eV in GeSe and 3.92 in ZnSe.", "In the form that it relaxes to, ZnSe has a gap of 2.52 eV.", "ZnSe keeps this space group, but differs much from GeSe in its atoms' places or its cell's shape, and the mixing energy and Vegard's law are taken from that form.", "Among measured and predicted phases the hull is of GeSe (R-3m) and ZnSe (F-43m), and lies 59 meV per atom below those end members.", "The structure is the supercell's average, in GeSe's symmetry, and the atoms lie up to 0.83 Å from its sites. A learned potential took the relaxation's first steps, and DFT finished it.", "The GeSe on the hull lies 29 meV per atom below a measured form, which is in space group Pnma (COD 1528768)."]}, "run_times": {"this_property": ["r²SCAN+rVV10 single point (8 atoms, 50 k-points, spin-polarised): 8 s on 4 vCPUs (AMD EPYC 9R45).", "r²SCAN+rVV10 relaxation, 2 runs (8 atoms, 9 steps): 18 s (50 k-points) and 29 s (210 k-points) on 4 vCPUs.", "r²SCAN+rVV10 single point with band energies, 2 runs (8 atoms, 60 k-points): 6 s (bands at 11 k-points) and 15 s (bands at 84 k-points) on 4 vCPUs (Intel Xeon).", "The learned potential PET-MAD, first guess at the structure, which DFT may not use (8 atoms): 20 s on 4 vCPUs (AMD EPYC).", "r²SCAN+rVV10 single point, 6 runs (8 atoms): from 8 s (50 k-points, spin-polarised) to 13 s (96 k-points) on 4 vCPUs (AMD EPYC), summing to 65 s.", "r²SCAN+rVV10 relaxation, 4 runs (8 atoms): from 8 s (36 k-points, 2 steps) to 30 s (72 k-points, 15 steps) on 4 vCPUs (AMD EPYC), summing to 61 s.", "r²SCAN+rVV10 relaxation (96 atoms, 2×2×2 k-mesh, 7 steps): 3.4 min on 16 vCPUs (AMD EPYC).", "r²SCAN+rVV10 single point with band energies, 4 runs (8 atoms): from 6 s (48 k-points, bands at 4 k-points) to 14 s (48 k-points, bands at 87 k-points) on 4 vCPUs (AMD EPYC), summing to 34 s.", "r²SCAN+rVV10 single point with band energies (96 atoms, 1 k-point, bands at 5 k-points): 70 s on 16 vCPUs (AMD EPYC).", "The learned potential PET-MAD, relaxations of the shaken end members, with the choice of their supercell (96 atoms): 94 s on 4 vCPUs (AMD EPYC).", "HSE06 single point with band energies, 4 runs (8 atoms, bands at 6 k-points): from 18 s (108 k-points) to 20 s (12 k-points) on 16 vCPUs (AMD EPYC), summing to 74 s.", "icet and the learned potential PET-MAD, search for a special quasirandom structure, and its relaxation to start DFT from (96 atoms): 3.3 min on 4 vCPUs (AMD EPYC).", "r²SCAN+rVV10+SOC single point with band energies, 2 runs (8 atoms, 12 k-points, bands at 6 k-points): 14 s each on 4 vCPUs (AMD EPYC).", "HSE06 single point with unfolded bands (96 atoms, 1 k-point, bands at 4 k-points): 57 min on 32 vCPUs (AMD EPYC).", "Together these used 33 vCPU-hours.", "Its runs, timed or not, include those on its pure end members."]}}